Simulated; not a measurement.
{"formula": "La3CoSn7", "space_group": "Amm2", "property": "Bader charges", "method": {"name": "r²SCAN, with Bader's analysis of the density", "program": "our DFT code", "known_error": "In our tests on over 100 crystals, our DFT code's and VASP's mean charges of an element differed by 0.01 e in the median, and by about 0.3 e at most, in perchlorates, where our DFT code's match a calculation with all the electrons."}, "notes": ["Sites are numbered by element in the order of the structure's list, and are given only where an element's atoms differ by 0.05 e or more.", "A Bader charge is not an oxidation state: in a salt it's usually smaller, and in an alloy it also counts how the atoms share the space.", "Our own script averages the atoms' charges, and gives any maximum of the density on a bond between two like atoms of a non-metal or metalloid to those atoms.", "Electrons between the atoms, as in an electride, count as an atom's unless the density has a maximum there.", "The values leave out spin–orbit coupling.", "The remaining notes are on the crystal's structure and ground state.", "r²SCAN puts the magnetic metals Cr, Fe and Co too low in energy beside many of their compounds, so one that has been made can seem unstable, most of all where that element is among its competing phases."], "values": {"mean_charges_e": {"La": 1.38, "Co": -0.59, "Sn": -0.5}, "charges_of_unlike_sites_e": {"La1": 1.45, "La2": 1.38, "La3": 1.29, "Sn1": -0.44, "Sn2": -0.27, "Sn3": -0.45, "Sn4": -0.26, "Sn5": -0.45, "Sn6": -0.81, "Sn7": -0.86}, "mean_basin_volumes_Å3": {"La": 23.8, "Co": 16.2, "Sn": 29.5}}, "structure": {"cell": {"a": 4.612, "b": 4.556, "c": 27.963}, "sites": [["La", "2a", 0, 0, 0], ["La", "2a", 0, 0, 0.3693], ["La", "2b", 0.5, 0, 0.6814], ["Co", "2b", 0.5, 0, 0.5568], ["Sn", "2a", 0, 0, 0.186], ["Sn", "2a", 0, 0, 0.5931], ["Sn", "2a", 0, 0, 0.7763], ["Sn", "2b", 0.5, 0, 0.0929], ["Sn", "2b", 0.5, 0, 0.2776], ["Sn", "2b", 0.5, 0, 0.4673], ["Sn", "2b", 0.5, 0, 0.9002]], "relaxed_in": "r²SCAN", "starting_structure": "a calculated one, made by putting other elements into a structure from the Materials Project or the Crystallography Open Database and relaxing it with the learned potential PET-OMat"}, "ground_state": {"method": "r²SCAN", "program": "our DFT code", "energy_above_hull_meV_per_atom": 7, "magnetic_order": "none"}, "run_times": {"this_property": ["Our DFT code, r²SCAN single point with Bader charges (11 atoms, 432 k-points): 38 s on 16 vCPUs (AMD EPYC)."]}}